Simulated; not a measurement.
{"formula": "Ba3In2O4S2", "space_group": "I4/mmm", "property": "band gap under pressure", "method": {"name": "r²SCAN, from cells of slightly less and more volume with the shape and atoms relaxed, at 0 K", "program": "dft", "known_error": "In our tests of r²SCAN on nine mostly stiff crystals without moments, the gap's dE/d ln V was on average 1.0 eV from the measured one and its dE/dP 7 meV per GPa, though a soft crystal's error per GPa can be many times that."}, "notes": ["The remaining notes are on the crystal's structure and ground state.", "The gap of an oxide of Zn, Cd, In or tetravalent Sn in r²SCAN is often half the real one."], "caution": "Some of these results are doubtful; see the notes after them.", "structure": {"cell": {"a": 4.322, "c": 23.701}, "sites": [["Ba", "2a", 0, 0, 0], ["Ba", "4e", 0, 0, 0.1665], ["In", "4e", 0, 0, 0.4091], ["O", "8g", 0, 0.5, 0.0753], ["S", "4e", 0, 0, 0.3045]], "relaxed_in": "r²SCAN", "starting_structure": "a calculated one from the Alexandria database"}, "values": {"gap_slope_with_pressure_meV_per_GPa": -1.1, "gap_slope_with_log_volume_eV": 0.08, "least_direct_gap_slope_with_log_volume_eV": 0.08, "hydrostatic_bulk_modulus_GPa": 70.4}, "ground_state": {"method": "r²SCAN", "program": "dft", "energy_above_hull_meV_per_atom": 83, "band_gap_eV": 0.72, "magnetic_order": "none"}, "notes_on_the_results": {"notes": ["With 2% less and more volume (steps of 0.02 in ln V), and the shape and atoms relaxed, the pressure changes by +1.50 and −1.31 GPa, which is a bulk modulus of 70.4 GPa. Each 1% of volume changes a by 0.23% and c by 0.55%.", "The r²SCAN gap changes by −3 meV when squeezed and by 0 meV when stretched, so dE/d ln V is 0.08 eV and dE/dP is −1.1 meV per GPa. The two sides differ, so that slope is rough.", "The gap stays direct, so the least direct gap has nearly the same slope.", "A slope of under 1 eV in the volume is within the method's error, so even its sign is unsure."]}, "run_times": {"this_property": ["r²SCAN relaxation in a fixed cell, 5 runs (11 atoms, 243 k-points): from 10 s (3 steps) to 14 s (5 steps) on 16 vCPUs (AMD EPYC), summing to 58 s.", "r²SCAN single point with band energies, 3 runs (11 atoms, 100 k-points, bands at 26 k-points): 11 to 12 s each on 4 vCPUs (AMD EPYC), summing to 35 s.", "Together these used 18 vCPU-minutes."]}}